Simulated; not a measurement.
{"formula": "Ba3(PO4)2", "space_group": "R-3m", "property": "point defect", "of": {"defect": "Cl on O's site", "site": ["O", "6c", 0, 0, 0.3345]}, "method": {"name": "r²SCAN supercell at one k-point, searched from several starting structures in PBEsol, relaxed in VASP, given its energies by single points in our DFT code, corrected for its size, and set against HSE06's band edges", "program": "VASP 6.6.1 for the supercells' structures, with our DFT code for their energies, our DFT code for the band edges and the permittivity, and pydefect 0.10.1 for the correction", "known_error": "Twenty donors' levels were 0.15 eV from measured ones on average, but the seven deeper than 0.1 eV were 0.4 off and the worst 1.4; formation energies were 0.5 eV off for Schottky and Frenkel pairs, nearly all in halides, and a like calculation of neutral oxygen vacancies was 0.8 eV off. All those tests but the oxygen vacancies' had VASP's energies for the supercells, and not our DFT code's. The cells weren't relaxed again in our DFT code, which would usually change the energies only slightly. A capture's relaxation and emission peak are more sensitive to that."}, "notes": ["Charges from +1 to −1 were calculated, in a supercell of 52 atoms whose images lie 9.6 Å apart. There, at one mean-value k-point, away from Γ, VASP relaxed twelve defect structures with PBEsol, and then, with r²SCAN, the best at each charge that the defect held. A relaxation stops, often at its first step in the second functional, once it is predicted to gain under 4 meV more in the first or 8 meV in the second, and that gain is counted. One that runs out of steps may have up to 50 meV left. The size correction (after Kumagai and Oba) uses a static permittivity of 9.8 to 15.7 by axis. Of two sites it is on the one that is lowest at a charge of +1, by 0.46 eV in PBEsol. Its other charges were started only there, and on another site its levels may differ.", "The remaining notes are on the crystal's structure and ground state.", "The gap in r²SCAN is typically 20 to 30% too narrow, by our tests."], "caution": "Some of these results are doubtful; see the notes after them.", "structure": {"cell": {"a": 5.613, "c": 21.063}, "sites": [["Ba", "3a", 0, 0, 0], ["Ba", "6c", 0, 0, 0.2088], ["P", "6c", 0, 0, 0.4075], ["O", "6c", 0, 0, 0.3345], ["O", "18h", 0.1501, 0.8499, 0.5674]], "relaxed_in": "r²SCAN", "starting_structure": "a measured one from the Crystallography Open Database"}, "values": {"host_band_gap_eV": 7.0, "stable_charges": [1, -1], "further_charges_may_be_stable": true, "transition_levels": [{"charges": "+1/-1", "above_valence_band_eV": 4.57, "below_conduction_band_eV": 2.43}], "formation_energy_with_fermi_level_at_valence_band_top_eV": {"+1": -1.1, "0": 3.52, "-1": 8.04}, "formation_energy_with_fermi_level_in_mid_gap_eV": 2.4, "growth_for_these_energies": {"favours_the_defect": "most", "chemical_potentials_from_elements_at_0_K_eV": {"Cl": -2.63, "O": -3.54}, "in_equilibrium_with": ["elemental P", "solid Ba₂P₂O₇ from the Materials Project", "solid Ba₅(PO₄)₃Cl from the Materials Project"]}}, "ground_state": {"method": "r²SCAN", "program": "our DFT code", "energy_above_hull_meV_per_atom": 0, "magnetic_order": "none"}, "notes_on_the_results": {"notes": ["Aligned by the mean electrostatic potential, HSE06's valence-band top lies 0.82 eV below r²SCAN's, and its conduction-band bottom 0.28 eV above r²SCAN's, whose gap is 5.90 eV with the supercell's settings. Unless it is said below, a deep level stays put while those edges move, so its depth changes by that edge's shift.", "The formation energies and levels are from single points in our DFT code with r²SCAN, at the same k-point, on the structures that VASP relaxed: the perfect cell's and the defect's at charges of +1, 0 and −1. The elements' energies are our DFT code's too, as the chemical potentials are. The structures, the spins, the orbitals that decide which states count and the relaxation that follows a capture are VASP's. So are r²SCAN's own gap and band edges above, and the energy by which the perfect crystal traps a carrier, which therefore compares only roughly with the energies here.", "The level (+1/−1) takes more than one electron at once, but there the charge 0 lies 0.06 eV higher, so near that a negative U isn't shown.", "At a charge of +1, it has 1 P at 2.07 Å and 1 Ba at 2.87 Å, where O had 1 P at 1.54 Å and 1 Ba at 2.65 Å. At a charge of −1, it has 4 Ba at 2.81 to 3.17 Å, 6 O at 2.94 to 3.25 Å and 1 P at 3.09 Å, where O had 1 P at 1.54 Å, 6 O at 2.53 to 3.24 Å and 4 Ba at 2.65 to 3.24 Å, and one P atom has moved 1.4 Å away from the defect's site.", "Cl₂ and O₂ are taken as no richer than at 1000 K and 1 bar, and all else is at 0 K. With the Fermi level less than 1.10 eV above the valence-band top its energy is below zero, so it would form until it had pushed the Fermi level back. The supercell's shape and volume were held, and the strain around this Cl reaches its images, so the formation energies may be too high or too low.", "Only the nearest neighbours are listed, so longer bonds may be left out. HSE06 often makes so wide a gap too narrow, by a few tenths of an eV or, in the widest, by over 2 eV, so levels may lie further from one edge or both than is given, and one just inside the true gap may be missed. The edges' error also passes into the formation energies of charged states, and of those with a shallow or localised carrier.", "At one or more charges, the potentials at the distant atoms, on which the correction for the supercell's size is aligned, disagree among themselves. So that correction is unusually uncertain there, and the values that it's likeliest to spoil aren't given."]}, "run_times": {"this_property": ["Our DFT code, r²SCAN single point, 5 runs: from 9 s (13 atoms, 4×4×4 k-mesh) to 19 s (52 atoms, 1 k-point, spin-polarised) on 4 vCPUs, summing to 70 s.", "Our DFT code, HSE06 single point with band energies (13 atoms, 36 k-points, bands at 4 k-points): 43 s on 16 vCPUs (AMD EPYC).", "Our DFT code, r²SCAN single point with band energies (13 atoms, 108 k-points, bands at 4 k-points): 7 s on 4 vCPUs (AMD EPYC).", "Our DFT code, r²SCAN DFPT Γ-point phonons, permittivity and Born charges with their ground state (13 atoms, 4×4×4 k-mesh, further k-points of its own for the field's response): 19 s on 16 vCPUs (AMD EPYC).", "pydefect, finite-size charge corrections, 12 runs: 2 to 3 s each on 4 vCPUs (AMD EPYC), summing to 31 s.", "Its runs, timed or not, include those on the perfect crystal, and any on an element, but not those behind its hull of competing phases."]}}